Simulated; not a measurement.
{"series": "The resistance of grain boundaries in Ni (fcc): symmetric tilt about [-111]", "what_changes": "the tilt angle, which is 0° on (110). A member keeps its usual name, which may be another description of the same boundary.", "about": "These values are gathered from the members' own records, and the series may have further members that aren't given here. A pair of members is compared in the methods that have both. The methods disagree on it if two put it in opposite orders, each by more than any stated margin, and it's otherwise too close to tell if one is within that margin. Signs are counted likewise. A percentage is null where the mean size is within the margin. Agreement between methods doesn't show that they're right.", "quantities": [{"quantity": "the specific resistance at 300 K, in fΩ m²", "methods_and_checks": ["The resistance leaves out the perfect crystals' ballistic one. In a magnet each spin's resistance is found alone, and the two are combined in parallel. This method missed its lab check. As a share of what measured polycrystals show for each boundary crossed, which is itself uncertain by up to twofold, the median resistance of clean coincidence boundaries was about 90% in Al, 20% in Cu and 20% in Ni. Against less certain measurements it was about 50% in Au and 80% in Mo. Aluminium's coherent twin resisted 9 times as much as in its one measurement, in each of two programs. Earlier studies by this method missed too, as real boundaries in bulk metals resisted more than the calculated ones."], "members": [{"member": "Σ13 (431)[-111] symmetric tilt boundary, at 27.8°"}, {"member": "Σ7 (321)[-111] symmetric tilt boundary, at 38.2°"}, {"member": "Σ3 (112)[1-10] symmetric tilt boundary, at 60.0°"}]}]}